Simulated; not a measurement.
{"subject": "A step of wet etching: the Zr–O bond of ZrF₃–OSi(OH)₃, attacked in water by HF with H₃O⁺, with 3 further water molecules", "context": "The cluster is a free molecule that stands for one site of a silicate of Zr, with no lattice to hold it. A metal starts with at most four neighbours here, fewer than it has in many solids, and so may react far more easily than its film. Its levels include its uptake of water, which is taken to be fast, so they aren't like for like with a nonmetal's. It can take up only the case's own few waters, which it shares with any second metal, so it may still have too few. The etchant is met in acidified HF. Clusters and etchants are crossed systematically, so this needn't be a workable etch, and one step's rate isn't a film's etch rate.", "cluster_smiles": "O[Si](O)(O)[O:2][Zr:1]([F])([F])[F]", "etchant_smiles": "[FH:3].[OH3+]", "numbered_atoms": "1 is the centre, 2 leaves it, and 3 or an atom like it attacks. Protons on N, O, S and halogens are free to move, so the names are of the starting forms.", "total_charge": 1, "method": {"search": "A learned potential (OrbMol-v2), with a correction for the solvent that we fitted to DFT, searched at random for the complexes, intermediates and saddles, with protons passing directly or by way of the other molecules. It kept only paths on which the named etchant breaks the named bond, though a water may bind the centre too, and which leave the cluster's other bonds whole. So an attack by another of the molecules, on another bond or on a capping group may be faster. It also left out structures with a further bridge to a metal, which can be much lower. Most of that search ran on a quicker network that we taught to copy the potential, which then refined the lowest. A second search tried more of the waters on each metal, and other ways of sharing them and their protons, at the minima and saddles of the likelier paths, and a third did so again at those that then seemed to decide the barrier. DFT converged those that seemed clearly lower, and ωB97M-V chose among them. B3LYP-D4 binds each of a metal's ligands about 10 kJ/mol more weakly than ωB97M-V. That, and its liking for H₃O⁺, were then allowed for in choosing those forms, the paths and the side wells. All structures are closed shells, so no path by way of radicals, or of the solid's own electrons and holes, was searched.", "structures_and_vibrations": "B3LYP-D4 in PySCF, in a C-PCM continuum of water with SMD's radii (but at least 2 Å for metals), then converged the lowest candidates, followed each saddle downhill to both its ends by relaxations in short steps, and gave the vibrations, by differences of its forces. Its basis is def2-SVP on H to F, and def2-TZVP on heavier atoms without the main groups' f functions, with diffuse functions on N, chalcogens and halogens. Every structure, vibration and energy here is from DFT or beyond. ", "energies": "Final energies are single points by PySCF, in the def2-TZVPD basis with density fitting, in SMD's continuum of water at 25 °C, with SMD18's radii for Br and I and at least 2 Å for each metal. Elements past Kr have def2's scalar-relativistic core potentials, and there is no other relativity, no spin–orbit coupling and no counterpoise correction. The second continuum is C-PCM, with 1.2 times the van der Waals radii (1.32 Å for H, and at least 2.4 Å for metals) and no surface tensions. The values in a vacuum are on the same structures. There most ions with two or more negative charges don't bind their last electrons, which only the basis holds in. CCSD(T) is a composite estimate of its basis limit in a vacuum, with ωB97M-V's solvation energy added: Hartree–Fock in quadruple zeta, MP2's correlation extrapolated from triple and quadruple zeta (both by PySCF), and Psi4's DLPNO-CCSD(T) less its local MP2 in triple zeta, with its normal cut-offs, but for a tight one on pairs and looser ones on triples. The bases are jun-cc-pV(n+d)Z for H, B to F and Al to Cl, cc-pwCVnZ for the d block, and aug-cc-pwCVnZ less its highest diffuse shell for the heavier p block, with core potentials from Cu on. The d block's outer cores and the heavier p block's d shells are correlated, and other cores are frozen. On 14 small reactions of ours, the local approximation was 0.014 eV (0.6% of their mean size) from canonical CCSD(T) on average, and at most 0.04 eV (3%), and bound every complex a little too weakly.", "charges_and_bond_orders": "Charges, Wiberg's bond orders (both in intrinsic atomic orbitals) and frontier levels are ωB97M-V's in SMD. Atoms are numbered by their lines in that point's own structure, and angles are in degrees.", "free_energies": "A free energy adds to each method's energy the zero-point and thermal terms of a rigid rotor and harmonic oscillator, with Grimme's free-rotor entropy for soft modes, at 1 mol/L. Each state is the lowest arrangement that was found for it, with no symmetry number or entropy of conformers, so values are for one bond. Changes of conformer and of hydrogen bonds, the moves of protons away from an intermediate's centre or within the reactants' and products' complexes, and a metal's uptake of water are all taken to be fast.", "barriers_and_rates": "The barrier is the largest rise in free energy along the path, from the separate reactants, their complex, or any intermediate that is reached before that rise's top. B3LYP-D4, with estimated thermal terms, judges which minima off the path are so reached. But where such a minimum seemed deep enough to raise the barrier, and its way in lay within about 30 kJ/mol of that top, ωB97M-V at 25 °C settles it for all methods. Every method's barrier is along the path that is lowest by ωB97M-V, which needn't be its own lowest. Rates are Eyring's, with no tunnelling or recrossing. The continuum is that of pure water at 25 °C at every temperature, which is a rough stand-in for a hot or concentrated bath, and its own entropy is counted in the energy. Bringing molecules together costs a gas's entropy here, so a barrier from the separate reactants probably grows too fast with temperature, by roughly 15 kJ/mol in 100 K, and these rates give no reliable activation energy."}, "known_errors": "These calculations missed their check against measurements, in every method. On 31 measured rates of molecules in water, ωB97M-V's barriers are 13 kJ/mol (17%) off on average, which is over a hundredfold in rate. It orders 49 of 53 clearly different pairs of molecules' rates rightly, but its differences are about as far off as the measured ones are large. Against 19 etch rates of Si, Ge and their compounds, each taken as one site's barrier, it's 27 kJ/mol (30%) off, and orders only 16 of 21 clear pairs rightly, so it doesn't predict selectivities. Its 22 activation energies are 30 kJ/mol (51%) too low on average. No molecule tested an oxidation, fluoride's attack on Si, or any bond of Si or Ge but Si–O, and nothing tested HfO₂, ZrO₂, a low-k film or any III–V compound but AlN. For metals, ωB97M-V's barriers are 15 kJ/mol (29%) too low on average for eight exchanges on dissolved Al and Ga. Against nine etch rates of metals' oxides they are 44 (54%) too low, and order only 8 of 14 clear pairs rightly. In our own tests, three new searches in place of the one, with an earlier and less thorough way of following them up, moved 102 barriers by 4 kJ/mol (6%) on average, 13 of them by over 10, and by at most 26. Converging and vibrating the structures again in a triple-zeta basis on every atom moved 21 smaller cases' barriers by 1.2 kJ/mol (1.4%) on average, and by at most 4. The forces leave out the grid's response. Adding it, on a finer grid, moved 34 structures' free energies by 0.3 kJ/mol on average (0.4% of a typical barrier), and by at most 3.", "separate_reactants": {"about": "The zero of every level is the cluster alone at 1 mol/L, and the etchant together with its waters at 1 mol/L, each in the continuum. That leaves out the coming together of HF and H₃O⁺ from a dilute bath, whose free energy is +21 kJ/mol by ωB97M-V at 1 mol/L, from three waters round each. Its metal has taken up no more water there, so the other levels include any that it then binds.", "cluster": {"centre": "Zr6", "centre's_charge": 2.07, "centre's_neighbours": [{"atoms": "Zr6–O5", "group": "O(Si), which leaves", "length_ang": 1.943, "bond_order": 0.9, "charge": -0.92, "hydrogen_bonds_accepted": 0}, {"atoms": "Zr6–F7", "group": "F", "length_ang": 1.943, "bond_order": 0.76, "charge": -0.54, "hydrogen_bonds_accepted": 0, "angle_from_the_leaving_atom": 109}, {"atoms": "Zr6–F8", "group": "F", "length_ang": 1.942, "bond_order": 0.76, "charge": -0.54, "hydrogen_bonds_accepted": 0, "angle_from_the_leaving_atom": 109}, {"atoms": "Zr6–F9", "group": "F", "length_ang": 1.942, "bond_order": 0.76, "charge": -0.54, "hydrogen_bonds_accepted": 0, "angle_from_the_leaving_atom": 109}], "highest_filled_eV": -11.41, "lowest_empty_eV": 0.428}, "etchant_with_its_waters": {"molecules": "HF + H₃O⁺ + 3 H₂O", "highest_filled_eV": -12.274, "imaginary_modes_counted_as_real_per_cm": ["30i"]}}, "mechanism": "binding first: the metal takes a new group, beside its waters or in place of one, and the bond breaks afterwards", "lowest_path_found": [{"point": "the reactants' complex", "molecules": "SiZrH₇O₆F₃ + F⁻ + 2 H₃O⁺", "free_energy_at_25_C_kJ_per_mol": {"ωB97M-V": -53.1, "PBE0-D3(BJ)": -39.5, "r²SCAN-D4": -51.6, "LC-ωPBE-D3(BJ)": -45.7, "ωB97M-V in C-PCM": -78.7}, "energy_without_thermal_terms_by_ωB97M-V_kJ_per_mol": -126.5, "centre": "Zr6", "centre's_charge": 1.88, "centre's_neighbours": [{"atoms": "Zr6–O5", "group": "O(Si), which leaves", "length_ang": 1.993, "bond_order": 0.79, "charge": -0.93, "hydrogen_bonds_accepted": 0}, {"atoms": "Zr6–F7", "group": "F", "length_ang": 1.969, "bond_order": 0.72, "charge": -0.56, "hydrogen_bonds_accepted": 0, "angle_from_the_leaving_atom": 97}, {"atoms": "Zr6–F8", "group": "F", "length_ang": 1.976, "bond_order": 0.7, "charge": -0.57, "hydrogen_bonds_accepted": 0, "angle_from_the_leaving_atom": 101}, {"atoms": "Zr6–F9", "group": "F", "length_ang": 2.037, "bond_order": 0.56, "charge": -0.57, "hydrogen_bonds_accepted": 1, "angle_from_the_leaving_atom": 96}, {"atoms": "Zr6–O12", "group": "OH₂", "length_ang": 2.269, "bond_order": 0.34, "charge": -0.72, "hydrogen_bonds_accepted": 0, "angle_from_the_leaving_atom": 90}, {"atoms": "Zr6–O13", "group": "OH₂", "length_ang": 2.298, "bond_order": 0.32, "charge": -0.7, "hydrogen_bonds_accepted": 0, "angle_from_the_leaving_atom": 174}]}, {"point": "saddle 1", "what": "Between the two ends of its descents, Zr6–F10 forms.", "unstable_mode_per_cm": "65i", "that_mode_mostly_changes": ["Zr6–F10"], "free_energy_at_25_C_kJ_per_mol": {"ωB97M-V": -26.3, "PBE0-D3(BJ)": -2.1, "r²SCAN-D4": -18.0, "LC-ωPBE-D3(BJ)": -10.0, "ωB97M-V in C-PCM": -53.9}, "energy_without_thermal_terms_by_ωB97M-V_kJ_per_mol": -103.2, "centre": "Zr6", "centre's_charge": 1.87, "centre's_neighbours": [{"atoms": "Zr6–O5", "group": "O(Si), which leaves", "length_ang": 1.994, "bond_order": 0.8, "charge": -0.93, "hydrogen_bonds_accepted": 0}, {"atoms": "Zr6–F7", "group": "F", "length_ang": 2.049, "bond_order": 0.53, "charge": -0.57, "hydrogen_bonds_accepted": 1, "angle_from_the_leaving_atom": 98}, {"atoms": "Zr6–F8", "group": "F", "length_ang": 1.983, "bond_order": 0.69, "charge": -0.58, "hydrogen_bonds_accepted": 0, "angle_from_the_leaving_atom": 94}, {"atoms": "Zr6–F9", "group": "F", "length_ang": 1.965, "bond_order": 0.73, "charge": -0.55, "hydrogen_bonds_accepted": 0, "angle_from_the_leaving_atom": 107}, {"atoms": "Zr6–F10", "group": "FH", "length_ang": 2.818, "bond_order": 0.1, "charge": -0.52, "hydrogen_bonds_accepted": 0, "angle_from_the_leaving_atom": 74}, {"atoms": "Zr6–O12", "group": "OH₂", "length_ang": 2.309, "bond_order": 0.31, "charge": -0.7, "hydrogen_bonds_accepted": 0, "angle_from_the_leaving_atom": 90}, {"atoms": "Zr6–O13", "group": "OH₂", "length_ang": 2.317, "bond_order": 0.3, "charge": -0.7, "hydrogen_bonds_accepted": 0, "angle_from_the_leaving_atom": 172}]}, {"point": "intermediate 1", "what": "an intermediate with the bond whole, and a new group other than water on the metal", "molecules": "SiZrH₈O₆F₄ + H₃O⁺ + H₂O", "free_energy_at_25_C_kJ_per_mol": {"ωB97M-V": -27.6, "PBE0-D3(BJ)": -2.0, "r²SCAN-D4": -22.2, "LC-ωPBE-D3(BJ)": -10.8, "ωB97M-V in C-PCM": -53.0}, "energy_without_thermal_terms_by_ωB97M-V_kJ_per_mol": -107.5, "centre": "Zr6", "centre's_charge": 1.87, "centre's_neighbours": [{"atoms": "Zr6–O5", "group": "O(Si), which leaves", "length_ang": 2.013, "bond_order": 0.76, "charge": -0.94, "hydrogen_bonds_accepted": 0}, {"atoms": "Zr6–F7", "group": "F", "length_ang": 2.064, "bond_order": 0.5, "charge": -0.57, "hydrogen_bonds_accepted": 1, "angle_from_the_leaving_atom": 99}, {"atoms": "Zr6–F8", "group": "F", "length_ang": 1.991, "bond_order": 0.67, "charge": -0.58, "hydrogen_bonds_accepted": 0, "angle_from_the_leaving_atom": 90}, {"atoms": "Zr6–F9", "group": "F", "length_ang": 1.977, "bond_order": 0.7, "charge": -0.56, "hydrogen_bonds_accepted": 0, "angle_from_the_leaving_atom": 116}, {"atoms": "Zr6–F10", "group": "FH", "length_ang": 2.394, "bond_order": 0.22, "charge": -0.5, "hydrogen_bonds_accepted": 0, "angle_from_the_leaving_atom": 77}, {"atoms": "Zr6–O12", "group": "OH₂", "length_ang": 2.348, "bond_order": 0.29, "charge": -0.7, "hydrogen_bonds_accepted": 0, "angle_from_the_leaving_atom": 86}, {"atoms": "Zr6–O13", "group": "OH₂", "length_ang": 2.322, "bond_order": 0.3, "charge": -0.7, "hydrogen_bonds_accepted": 0, "angle_from_the_leaving_atom": 165}]}, {"point": "saddle 2", "what": "Between the two ends of its descents, H18 moves from F10 to O11.", "unstable_mode_per_cm": "111i", "that_mode_mostly_changes": ["O11–H18", "F10–H18", "Zr6–F10"], "free_energy_at_25_C_kJ_per_mol": {"ωB97M-V": -28.4, "PBE0-D3(BJ)": -3.3, "r²SCAN-D4": -24.8, "LC-ωPBE-D3(BJ)": -12.8, "ωB97M-V in C-PCM": -51.4}, "energy_without_thermal_terms_by_ωB97M-V_kJ_per_mol": -106.9, "note": "By ωB97M-V, with the thermal terms, it lies under a neighbouring minimum, and so is no barrier from that side.", "centre": "Zr6", "centre's_charge": 1.87, "centre's_neighbours": [{"atoms": "Zr6–O5", "group": "O(Si), which leaves", "length_ang": 2.024, "bond_order": 0.73, "charge": -0.95, "hydrogen_bonds_accepted": 0}, {"atoms": "Zr6–F7", "group": "F", "length_ang": 2.073, "bond_order": 0.49, "charge": -0.57, "hydrogen_bonds_accepted": 1, "angle_from_the_leaving_atom": 99}, {"atoms": "Zr6–F8", "group": "F", "length_ang": 1.997, "bond_order": 0.66, "charge": -0.59, "hydrogen_bonds_accepted": 0, "angle_from_the_leaving_atom": 89}, {"atoms": "Zr6–F9", "group": "F", "length_ang": 1.983, "bond_order": 0.69, "charge": -0.57, "hydrogen_bonds_accepted": 0, "angle_from_the_leaving_atom": 118}, {"atoms": "Zr6–F10", "group": "FH", "length_ang": 2.288, "bond_order": 0.29, "charge": -0.52, "hydrogen_bonds_accepted": 0, "angle_from_the_leaving_atom": 79}, {"atoms": "Zr6–O12", "group": "OH₂", "length_ang": 2.369, "bond_order": 0.28, "charge": -0.7, "hydrogen_bonds_accepted": 0, "angle_from_the_leaving_atom": 84}, {"atoms": "Zr6–O13", "group": "OH₂", "length_ang": 2.324, "bond_order": 0.31, "charge": -0.7, "hydrogen_bonds_accepted": 0, "angle_from_the_leaving_atom": 162}], "other_changing_bonds": [{"atoms": "F10–H18", "length_ang": 1.109, "bond_order": 0.43}, {"atoms": "O11–H18", "length_ang": 1.248, "bond_order": 0.38}]}, {"point": "intermediate 2", "what": "an intermediate with the bond whole, and a new group other than water on the metal", "molecules": "SiZrH₅O₅F₄⁻ + 2 H₃O⁺ + H₂O", "free_energy_at_25_C_kJ_per_mol": {"ωB97M-V": -69.5, "PBE0-D3(BJ)": -54.0, "r²SCAN-D4": -65.2, "LC-ωPBE-D3(BJ)": -60.2, "ωB97M-V in C-PCM": -96.0}, "energy_without_thermal_terms_by_ωB97M-V_kJ_per_mol": -148.4, "centre": "Zr6", "centre's_charge": 1.87, "centre's_neighbours": [{"atoms": "Zr6–O5", "group": "O(Si), which leaves", "length_ang": 2.002, "bond_order": 0.77, "charge": -0.94, "hydrogen_bonds_accepted": 0}, {"atoms": "Zr6–F7", "group": "F", "length_ang": 1.988, "bond_order": 0.67, "charge": -0.59, "hydrogen_bonds_accepted": 0, "angle_from_the_leaving_atom": 97}, {"atoms": "Zr6–F8", "group": "F", "length_ang": 2.073, "bond_order": 0.49, "charge": -0.58, "hydrogen_bonds_accepted": 1, "angle_from_the_leaving_atom": 92}, {"atoms": "Zr6–F9", "group": "F", "length_ang": 1.984, "bond_order": 0.69, "charge": -0.58, "hydrogen_bonds_accepted": 0, "angle_from_the_leaving_atom": 102}, {"atoms": "Zr6–F10", "group": "F", "length_ang": 2.064, "bond_order": 0.51, "charge": -0.58, "hydrogen_bonds_accepted": 1, "angle_from_the_leaving_atom": 96}, {"atoms": "Zr6–O12", "group": "OH₂", "length_ang": 2.311, "bond_order": 0.3, "charge": -0.7, "hydrogen_bonds_accepted": 0, "angle_from_the_leaving_atom": 175}]}, {"point": "saddle 3", "what": "Between the two ends of its descents, H26 moves from O14 to O5.", "unstable_mode_per_cm": "598i", "that_mode_mostly_changes": ["O5–H26", "O14–H26"], "free_energy_at_25_C_kJ_per_mol": {"ωB97M-V": -62.3, "PBE0-D3(BJ)": -46.8, "r²SCAN-D4": -60.9, "LC-ωPBE-D3(BJ)": -57.1, "ωB97M-V in C-PCM": -84.3}, "energy_without_thermal_terms_by_ωB97M-V_kJ_per_mol": -129.2, "centre": "Zr6", "centre's_charge": 1.92, "centre's_neighbours": [{"atoms": "Zr6–O5", "group": "O(Si), which leaves", "length_ang": 2.205, "bond_order": 0.4, "charge": -0.94, "hydrogen_bonds_accepted": 1}, {"atoms": "Zr6–F7", "group": "F", "length_ang": 1.975, "bond_order": 0.69, "charge": -0.57, "hydrogen_bonds_accepted": 0, "angle_from_the_leaving_atom": 89}, {"atoms": "Zr6–F8", "group": "F", "length_ang": 2.048, "bond_order": 0.54, "charge": -0.57, "hydrogen_bonds_accepted": 1, "angle_from_the_leaving_atom": 85}, {"atoms": "Zr6–F9", "group": "F", "length_ang": 1.972, "bond_order": 0.72, "charge": -0.56, "hydrogen_bonds_accepted": 0, "angle_from_the_leaving_atom": 169}, {"atoms": "Zr6–F10", "group": "F", "length_ang": 1.957, "bond_order": 0.75, "charge": -0.54, "hydrogen_bonds_accepted": 0, "angle_from_the_leaving_atom": 93}, {"atoms": "Zr6–O12", "group": "OH₂", "length_ang": 2.32, "bond_order": 0.29, "charge": -0.7, "hydrogen_bonds_accepted": 0, "angle_from_the_leaving_atom": 80}], "other_changing_bonds": [{"atoms": "O5–H26", "length_ang": 1.219, "bond_order": 0.4}, {"atoms": "O14–H26", "length_ang": 1.201, "bond_order": 0.42}]}, {"point": "intermediate 3", "what": "an intermediate with the bond whole, and a new group other than water on the metal", "molecules": "SiZrH₆O₅F₄ + H₃O⁺ + 2 H₂O", "free_energy_at_25_C_kJ_per_mol": {"ωB97M-V": -67.7, "PBE0-D3(BJ)": -50.6, "r²SCAN-D4": -62.3, "LC-ωPBE-D3(BJ)": -58.6, "ωB97M-V in C-PCM": -89.8}, "energy_without_thermal_terms_by_ωB97M-V_kJ_per_mol": -147.9, "centre": "Zr6", "centre's_charge": 1.94, "centre's_neighbours": [{"atoms": "Zr6–O5", "group": "OH(Si), which leaves", "length_ang": 2.328, "bond_order": 0.29, "charge": -0.86, "hydrogen_bonds_accepted": 0}, {"atoms": "Zr6–F7", "group": "F", "length_ang": 1.952, "bond_order": 0.77, "charge": -0.53, "hydrogen_bonds_accepted": 0, "angle_from_the_leaving_atom": 173}, {"atoms": "Zr6–F8", "group": "F", "length_ang": 2.022, "bond_order": 0.58, "charge": -0.55, "hydrogen_bonds_accepted": 1, "angle_from_the_leaving_atom": 89}, {"atoms": "Zr6–F9", "group": "F", "length_ang": 2.004, "bond_order": 0.62, "charge": -0.56, "hydrogen_bonds_accepted": 1, "angle_from_the_leaving_atom": 81}, {"atoms": "Zr6–F10", "group": "F", "length_ang": 1.958, "bond_order": 0.74, "charge": -0.55, "hydrogen_bonds_accepted": 0, "angle_from_the_leaving_atom": 86}, {"atoms": "Zr6–O12", "group": "OH₂", "length_ang": 2.253, "bond_order": 0.35, "charge": -0.71, "hydrogen_bonds_accepted": 0, "angle_from_the_leaving_atom": 83}]}, {"point": "saddle 4", "what": "Between the two ends of its descents, Zr6–O5 breaks.", "unstable_mode_per_cm": "61i", "that_mode_mostly_changes": ["O5–Zr6"], "free_energy_at_25_C_kJ_per_mol": {"ωB97M-V": -58.0, "PBE0-D3(BJ)": -33.3, "r²SCAN-D4": -49.3, "LC-ωPBE-D3(BJ)": -44.8, "ωB97M-V in C-PCM": -86.8}, "energy_without_thermal_terms_by_ωB97M-V_kJ_per_mol": -132.7, "centre": "Zr6", "centre's_charge": 1.92, "centre's_neighbours": [{"atoms": "Zr6–O5", "group": "OH(Si), which leaves", "length_ang": 2.99, "bond_order": 0.08, "charge": -0.88, "hydrogen_bonds_accepted": 0}, {"atoms": "Zr6–F7", "group": "F", "length_ang": 1.971, "bond_order": 0.71, "charge": -0.56, "hydrogen_bonds_accepted": 0, "angle_from_the_leaving_atom": 149}, {"atoms": "Zr6–F8", "group": "F", "length_ang": 1.987, "bond_order": 0.66, "charge": -0.54, "hydrogen_bonds_accepted": 1, "angle_from_the_leaving_atom": 67}, {"atoms": "Zr6–F9", "group": "F", "length_ang": 1.96, "bond_order": 0.73, "charge": -0.55, "hydrogen_bonds_accepted": 0, "angle_from_the_leaving_atom": 70}, {"atoms": "Zr6–F10", "group": "F", "length_ang": 2.026, "bond_order": 0.56, "charge": -0.56, "hydrogen_bonds_accepted": 1, "angle_from_the_leaving_atom": 65}, {"atoms": "Zr6–O12", "group": "OH₂", "length_ang": 2.301, "bond_order": 0.32, "charge": -0.7, "hydrogen_bonds_accepted": 0, "angle_from_the_leaving_atom": 127}, {"atoms": "Zr6–O13", "group": "OH₂", "length_ang": 2.277, "bond_order": 0.34, "charge": -0.72, "hydrogen_bonds_accepted": 0, "angle_from_the_leaving_atom": 117}]}, {"point": "the products' complex", "molecules": "ZrH₄O₂F₄ + SiH₄O₄ + H₃O⁺ + H₂O", "free_energy_at_25_C_kJ_per_mol": {"ωB97M-V": -73.5, "PBE0-D3(BJ)": -54.4, "r²SCAN-D4": -68.5, "LC-ωPBE-D3(BJ)": -64.7, "ωB97M-V in C-PCM": -88.0}, "energy_without_thermal_terms_by_ωB97M-V_kJ_per_mol": -144.5, "centre": "Zr6", "centre's_charge": 1.93, "centre's_neighbours": [{"atoms": "Zr6–O5", "group": "OH(Si), which leaves", "length_ang": 6.23, "bond_order": 0, "charge": -0.9, "hydrogen_bonds_accepted": 0}, {"atoms": "Zr6–F7", "group": "F", "length_ang": 1.998, "bond_order": 0.64, "charge": -0.56, "hydrogen_bonds_accepted": 1}, {"atoms": "Zr6–F8", "group": "F", "length_ang": 1.959, "bond_order": 0.74, "charge": -0.54, "hydrogen_bonds_accepted": 0}, {"atoms": "Zr6–F9", "group": "F", "length_ang": 1.96, "bond_order": 0.74, "charge": -0.55, "hydrogen_bonds_accepted": 0}, {"atoms": "Zr6–F10", "group": "F", "length_ang": 2.026, "bond_order": 0.57, "charge": -0.56, "hydrogen_bonds_accepted": 1}, {"atoms": "Zr6–O11", "group": "OH₂", "length_ang": 2.277, "bond_order": 0.33, "charge": -0.71, "hydrogen_bonds_accepted": 0}, {"atoms": "Zr6–O13", "group": "OH₂", "length_ang": 2.256, "bond_order": 0.35, "charge": -0.7, "hydrogen_bonds_accepted": 0}]}], "barrier": {"at_25_C_kJ_per_mol": {"ωB97M-V": 26.8, "PBE0-D3(BJ)": 37.4, "r²SCAN-D4": 33.5, "LC-ωPBE-D3(BJ)": 35.7, "ωB97M-V in C-PCM": 27.4}, "range_over_the_methods_kJ_per_mol": 10.6, "that_range_as_percent_of_ωB97M-V's_barrier": 39, "by_ωB97M-V_it_runs": "from the reactants' complex to saddle 1", "its_parts_by_ωB97M-V_kJ_per_mol": {"energy_in_a_vacuum": 30.9, "the_continuum": -7.7, "zero_point_energy": 1.3, "thermal_enthalpy": -0.8, "minus_T_times_entropy": 3.1}, "the_same_rise_by_the_structures'_B3LYP-D4_kJ_per_mol": 40.5}, "rates": [{"celsius": 25, "barrier_by_ωB97M-V_kJ_per_mol": 26.8, "log10_of_the_rate_per_second_with_1_mol_per_L_of_etchant_with_its_parts_together": {"ωB97M-V": 8.1, "PBE0-D3(BJ)": 6.2, "r²SCAN-D4": 6.9, "LC-ωPBE-D3(BJ)": 6.5, "ωB97M-V in C-PCM": 8.0}}, {"celsius": 80, "barrier_by_ωB97M-V_kJ_per_mol": 27.0, "log10_of_the_rate_per_second_with_1_mol_per_L_of_etchant_with_its_parts_together": {"ωB97M-V": 8.9, "PBE0-D3(BJ)": 7.3, "r²SCAN-D4": 7.9, "LC-ωPBE-D3(BJ)": 7.6, "ωB97M-V in C-PCM": 8.7}}], "another_path": {"mechanism": "binding first: the metal takes a new group, beside its waters or in place of one, and the bond breaks afterwards", "points": ["the reactants' complex", {"point": "saddle 5", "what": "Between the two ends of its descents, Zr6–F10 forms and H18 moves from F10 to O11.", "unstable_mode_per_cm": "70i", "that_mode_mostly_changes": ["Zr6–F10"], "free_energy_at_25_C_kJ_per_mol": {"ωB97M-V": -24.9, "PBE0-D3(BJ)": -0.6, "r²SCAN-D4": -16.4, "LC-ωPBE-D3(BJ)": -8.3, "ωB97M-V in C-PCM": -53.6}, "energy_without_thermal_terms_by_ωB97M-V_kJ_per_mol": -101.4, "centre": "Zr6", "centre's_charge": 1.87, "centre's_neighbours": [{"atoms": "Zr6–O5", "group": "O(Si), which leaves", "length_ang": 1.994, "bond_order": 0.79, "charge": -0.93, "hydrogen_bonds_accepted": 0}, {"atoms": "Zr6–F7", "group": "F", "length_ang": 2.03, "bond_order": 0.58, "charge": -0.55, "hydrogen_bonds_accepted": 1, "angle_from_the_leaving_atom": 96}, {"atoms": "Zr6–F8", "group": "F", "length_ang": 1.98, "bond_order": 0.68, "charge": -0.58, "hydrogen_bonds_accepted": 0, "angle_from_the_leaving_atom": 108}, {"atoms": "Zr6–F9", "group": "F", "length_ang": 1.983, "bond_order": 0.68, "charge": -0.58, "hydrogen_bonds_accepted": 0, "angle_from_the_leaving_atom": 96}, {"atoms": "Zr6–F10", "group": "FH", "length_ang": 2.83, "bond_order": 0.09, "charge": -0.52, "hydrogen_bonds_accepted": 0, "angle_from_the_leaving_atom": 74}, {"atoms": "Zr6–O12", "group": "OH₂", "length_ang": 2.301, "bond_order": 0.32, "charge": -0.69, "hydrogen_bonds_accepted": 0, "angle_from_the_leaving_atom": 89}, {"atoms": "Zr6–O13", "group": "OH₂", "length_ang": 2.316, "bond_order": 0.3, "charge": -0.7, "hydrogen_bonds_accepted": 0, "angle_from_the_leaving_atom": 175}], "other_changing_bonds": [{"atoms": "F10–H18", "length_ang": 0.983, "bond_order": 0.6}, {"atoms": "O11–H18", "length_ang": 1.512, "bond_order": 0.2}]}, "intermediate 2", "saddle 3", "intermediate 3", "saddle 4", "the products' complex"], "barrier_at_25_C_kJ_per_mol": {"ωB97M-V": 28.2, "PBE0-D3(BJ)": 38.9, "r²SCAN-D4": 35.2, "LC-ωPBE-D3(BJ)": 37.4, "ωB97M-V in C-PCM": 25.2}}, "net_reaction": {"about": "That bond's reaction with the neutral reagent, between separate molecules in the continuum with no explicit water, each at 1 mol/L but for water, which is pure. Against eight measured equilibria, ωB97M-V's net reactions are 28 kJ/mol (109%) too favourable for the four in which HF replaces a borate's OH, and 6 (47%) off on average for the rest. Against the NBS tables (Wagman et al., J. Phys. Chem. Ref. Data 11, Suppl. 2, 1982), ωB97M-V in SMD hydrates a lone HF 14 kJ/mol (43%) too weakly, and a water 4 kJ/mol (16%) too strongly, which by itself makes the side with HF too high.", "smiles": "F + O[Si](O)(O)[O][Zr]([F])([F])[F] >> O[Si](O)(O)O + [F][Zr]([F])([F])[F]", "free_energy_at_25_C_kJ_per_mol": {"ωB97M-V": -38.8, "PBE0-D3(BJ)": -36.8, "r²SCAN-D4": -42.7, "LC-ωPBE-D3(BJ)": -39.8, "CCSD(T)": -34.6, "ωB97M-V in C-PCM": -31.5}, "energy_without_thermal_terms_by_ωB97M-V_kJ_per_mol": -25.9}, "other_saddles_or_held_points": {"about": "These are the structures' own B3LYP-D4 energies, with no thermal terms, above the reactants' complex. None is on the paths above.", "list": [{"between": ["the reactants' complex", "intermediate 3"], "is_a_saddle": true, "energy_kJ_per_mol": 45.4, "changing_bonds_ang": ["Zr–F 2.82"]}]}, "starts_in_the_search": 10386, "series": ["MF₃–OSi(OH)₃, in which what changes is the element M", "ZrF₃–OSi(OH)₃ with each etchant"], "structures_ang": {"the separate cluster": ["O -0.455 2.127 -0.465", "Si -0.181 0.593 -0.975", "O -1.455 -0.042 -1.780", "O 1.003 0.496 -2.099", "O 0.182 -0.232 0.372", "Zr 0.445 -1.350 1.939", "F 2.032 -2.439 1.675", "F 0.681 -0.204 3.490", "F -1.121 -2.474 2.174", "H -0.705 2.794 -1.123", "H -2.318 -0.069 -1.340", "H 1.893 0.799 -1.866"], "the reactants' complex": ["O -1.172 1.381 -1.986", "Si -1.186 -0.262 -1.813", "O 0.293 -0.759 -2.357", "O -2.413 -0.785 -2.749", "O -1.280 -0.741 -0.291", "Zr -0.939 -1.180 1.623", "F -1.843 -2.929 1.622", "F -2.380 -0.168 2.520", "F 0.946 -1.903 1.359", "F 2.086 1.473 0.214", "O 0.902 2.825 -1.381", "O 0.182 0.776 1.875", "O -0.328 -1.583 3.801", "O 2.232 -0.851 -0.608", "H -2.000 1.880 -1.901", "H 0.547 -0.617 -3.283", "H -2.729 -1.697 -2.662", "H 1.446 2.974 -2.176", "H 2.251 0.132 -0.288", "H 1.462 2.233 -0.681", "H 0.084 2.292 -1.658", "H 0.919 1.066 1.272", "H -0.302 1.574 2.139", "H 0.588 -1.778 4.060", "H -0.737 -1.116 4.548", "H 1.548 -0.874 -1.352", "H 1.822 -1.362 0.152"], "saddle 1": ["O -3.297 -0.806 -1.232", "Si -1.855 -0.054 -1.138", "O -2.087 1.493 -1.649", "O -0.736 -0.674 -2.196", "O -1.162 -0.133 0.304", "Zr 0.153 -0.494 1.759", "F 1.865 -0.165 0.682", "F -0.993 -1.845 2.651", "F -0.254 0.764 3.212", "F 0.505 2.216 1.071", "O 0.420 2.678 -1.378", "O 0.699 -2.507 0.769", "O 1.804 -1.120 3.259", "O 1.624 0.376 -1.785", "H -3.411 -1.677 -0.822", "H -2.808 2.017 -1.268", "H -0.973 -0.771 -3.132", "H 0.492 2.444 0.114", "H 1.341 1.343 -1.759", "H 0.637 3.570 -1.695", "H -0.514 2.488 -1.633", "H 1.579 -2.673 0.393", "H 0.394 -3.341 1.160", "H 2.439 -1.806 2.995", "H 1.547 -1.327 4.174", "H 0.777 -0.125 -2.035", "H 1.816 0.130 -0.821"], "intermediate 1": ["O -3.230 -0.880 -1.217", "Si -1.808 -0.095 -1.097", "O -2.088 1.465 -1.551", "O -0.665 -0.777 -2.100", "O -1.120 -0.041 0.343", "Zr 0.236 -0.282 1.811", "F 1.969 -0.170 0.694", "F -0.978 -1.560 2.737", "F -0.018 0.852 3.410", "F 0.539 2.012 1.195", "O 0.338 2.652 -1.114", "O 0.639 -2.397 0.875", "O 1.889 -1.088 3.229", "O 1.647 0.372 -1.745", "H -3.271 -1.838 -1.073", "H -2.597 1.651 -2.355", "H -0.903 -1.000 -3.014", "H 0.462 2.320 0.210", "H 1.362 1.327 -1.704", "H 0.512 3.589 -1.306", "H -0.596 2.455 -1.385", "H -0.119 -3.003 0.853", "H 1.037 -2.424 -0.010", "H 2.443 -1.827 2.928", "H 1.649 -1.288 4.149", "H 0.802 -0.147 -1.980", "H 1.870 0.123 -0.783"], "saddle 2": ["O -3.218 -0.881 -1.256", "Si -1.795 -0.104 -1.111", "O -2.067 1.463 -1.555", "O -0.648 -0.774 -2.118", "O -1.117 -0.063 0.331", "Zr 0.255 -0.235 1.808", "F 1.983 -0.196 0.663", "F -0.981 -1.486 2.752", "F 0.032 0.872 3.439", "F 0.534 1.948 1.183", "O 0.290 2.666 -1.047", "O 0.616 -2.396 0.910", "O 1.909 -1.076 3.207", "O 1.671 0.337 -1.761", "H -3.266 -1.839 -1.119", "H -2.564 1.659 -2.364", "H -0.882 -0.988 -3.036", "H 0.425 2.314 0.143", "H 1.435 1.297 -1.753", "H 0.409 3.624 -1.163", "H -0.634 2.431 -1.336", "H -0.163 -2.975 0.924", "H 0.976 -2.446 0.009", "H 2.441 -1.828 2.900", "H 1.672 -1.271 4.129", "H 0.805 -0.156 -1.992", "H 1.880 0.101 -0.787"], "intermediate 2": ["O -0.388 -0.657 -2.450", "Si 1.162 -0.510 -1.894", "O 1.576 -1.816 -0.960", "O 2.103 -0.423 -3.219", "O 1.178 0.746 -0.910", "Zr 0.763 2.089 0.515", "F 0.558 3.658 -0.688", "F 0.767 0.626 1.985", "F 2.583 2.641 1.081", "F -1.284 1.835 0.476", "O 0.518 -1.811 1.433", "O 0.149 3.503 2.237", "O -2.052 -2.124 0.991", "O -2.282 -0.156 -0.724", "H -0.602 -1.287 -3.156", "H 1.718 -2.683 -1.371", "H 3.068 -0.464 -3.136", "H -1.939 0.664 -0.236", "H 0.623 -0.837 1.712", "H -0.471 -1.978 1.297", "H -2.291 -2.994 0.625", "H 0.771 3.720 2.951", "H -0.733 3.464 2.642", "H -2.599 -2.017 1.789", "H 0.961 -1.898 0.526", "H -1.606 -0.366 -1.450", "H -2.253 -0.927 -0.065"], "saddle 3": ["O -0.958 -0.927 -2.837", "Si 0.064 -0.067 -1.907", "O 1.262 -1.018 -1.270", "O 0.639 1.060 -2.927", "O -0.661 0.554 -0.579", "Zr -0.369 2.343 0.677", "F -0.678 3.461 -0.921", "F 0.549 1.052 1.975", "F 0.274 3.866 1.752", "F -2.189 2.261 1.393", "O 1.379 -1.257 1.310", "O 1.726 2.222 -0.313", "O -0.688 -2.740 1.834", "O -2.203 -0.915 0.571", "H -1.404 -1.708 -2.475", "H 1.837 -1.547 -1.844", "H 1.255 1.714 -2.561", "H -1.702 -1.649 1.025", "H 1.095 -0.342 1.628", "H 0.622 -1.892 1.552", "H -0.663 -3.638 1.462", "H 2.126 3.038 -0.657", "H 2.445 1.717 0.103", "H -0.889 -2.851 2.779", "H 1.401 -1.209 0.296", "H -1.441 -0.197 -0.017", "H -2.829 -1.330 -0.048"], "intermediate 3": ["O 0.583 2.083 0.876", "Si 0.340 0.803 1.867", "O -0.997 0.913 2.773", "O 1.682 0.669 2.771", "O 0.144 -0.494 0.838", "Zr -1.654 -1.730 0.027", "F -3.301 -2.604 -0.552", "F -0.715 -1.889 -1.757", "F -2.497 -1.003 1.692", "F -0.738 -3.280 0.797", "O -0.199 1.781 -1.702", "O -2.243 0.255 -0.861", "O 2.458 -0.984 -0.394", "O 1.106 -0.256 -2.505", "H 0.903 2.930 1.224", "H -1.736 0.306 2.550", "H 1.687 0.084 3.545", "H 0.998 -0.763 0.383", "H 0.139 2.066 -0.817", "H 3.203 -0.456 -0.060", "H 0.654 0.633 -2.241", "H -1.555 0.867 -1.245", "H -2.893 0.811 -0.401", "H 2.770 -1.904 -0.413", "H -0.296 2.577 -2.248", "H 0.387 -0.943 -2.375", "H 1.769 -0.473 -1.772"], "saddle 4": ["O -1.097 4.224 -0.469", "Si -0.655 2.750 0.059", "O -2.061 1.894 0.192", "O 0.174 2.884 1.449", "O 0.281 1.876 -0.961", "Zr 1.865 -0.576 -0.311", "F 3.444 -1.385 0.548", "F 1.561 0.595 1.265", "F 2.926 0.631 -1.433", "F 0.216 -0.915 -1.439", "O -1.843 -2.130 1.461", "O 2.461 -2.270 -1.750", "O 0.835 -2.192 0.918", "O -2.169 -0.580 -0.571", "H -0.455 4.950 -0.473", "H -2.835 2.273 0.638", "H 0.760 2.122 1.641", "H -2.195 0.386 -0.255", "H -2.071 -1.754 2.328", "H -0.033 1.697 -1.860", "H -2.302 -2.986 1.416", "H 2.064 -2.340 -2.634", "H 3.391 -2.536 -1.836", "H 1.290 -2.545 1.699", "H -0.134 -2.190 1.129", "H -2.141 -1.177 0.257", "H -1.274 -0.706 -1.009"], "the products' complex": ["O 2.310 -0.957 2.036", "Si 2.036 0.561 1.526", "O 0.595 1.122 2.087", "O 1.777 0.663 -0.103", "O 3.315 1.491 1.883", "Zr -1.490 -2.087 0.174", "F -0.054 -2.209 1.559", "F -2.984 -2.594 1.336", "F -1.294 -3.818 -0.723", "F -2.607 -1.262 -1.302", "O 0.267 -1.440 -1.121", "O -1.635 0.649 -2.728", "O -1.563 0.062 0.857", "O -0.324 2.102 -1.240", "H 1.545 -1.568 1.962", "H 0.445 1.157 3.046", "H 2.548 0.711 -0.692", "H -1.046 1.295 -2.070", "H 3.827 1.345 2.694", "H 0.820 -0.679 -0.829", "H 0.158 -1.357 -2.082", "H -2.349 1.175 -3.132", "H -2.061 -0.084 -2.189", "H -0.818 0.483 1.361", "H -1.907 0.745 0.259", "H 0.448 1.632 -0.846", "H 0.040 2.863 -1.722"], "saddle 5": ["O -1.851 1.931 -1.210", "Si -0.518 2.014 -0.248", "O -0.678 3.349 0.672", "O 0.753 2.113 -1.310", "O -0.269 0.666 0.579", "Zr 0.548 -0.996 1.320", "F 1.389 -1.622 -0.419", "F -0.901 -2.111 2.079", "F 2.289 -0.183 1.809", "F -1.388 -1.842 -0.564", "O -1.496 -0.443 -2.624", "O 0.213 -0.148 3.432", "O 1.684 -2.816 2.192", "O 1.119 -0.183 -2.501", "H -2.732 2.020 -0.814", "H -0.062 3.501 1.406", "H 0.841 2.898 -1.875", "H -1.462 -1.324 -1.396", "H 0.161 -0.357 -2.763", "H -1.822 0.437 -2.319", "H -2.063 -0.730 -3.359", "H -0.677 -0.151 3.820", "H 0.631 0.688 3.696", "H 2.623 -2.968 1.996", "H 1.263 -3.691 2.231", "H 1.299 -0.805 -1.724", "H 1.106 0.753 -2.106"]}, "run_times": ["search by a learned potential (OrbMol-v2) plus a model of solvation (27 atoms): 922 s on 32 vCPUs (AMD EPYC).", "convergence of saddles, with the descents to their ends, by B3LYP-D4 in C-PCM water, in PySCF, 12 runs (27 atoms): 600 to 1,676 s each on 16 vCPUs (AMD EPYC, Intel Xeon).", "relaxation of the lowest candidates by B3LYP-D4 in C-PCM water, in PySCF, 9 runs (27 atoms): 137 to 1,605 s each on 16 vCPUs (AMD EPYC, Intel Xeon).", "search by a learned potential (OrbMol-v2) plus a model of solvation, 5 runs (12 to 27 atoms): 111 to 1,706 s each on 16 vCPUs (AMD EPYC, Intel Xeon).", "vibrations by B3LYP-D4 in C-PCM water, in PySCF, 12 runs (27 atoms): 559 to 2,088 s each on 32 vCPUs (AMD EPYC, Intel Xeon).", "def2-TZVPD single points in PySCF, in four functionals in SMD water, and in ωB97M-V also in C-PCM and a vacuum, 16 runs (27 atoms): 689 to 1,314 s each on 8 vCPUs (AMD EPYC, Intel Xeon).", "relaxation of the lowest candidates by B3LYP-D4 in C-PCM water, in PySCF (12 atoms): 567 s on 8 vCPUs (Intel Xeon).", "vibrations by B3LYP-D4 in C-PCM water, in PySCF (12 atoms): 112 s on 16 vCPUs (AMD EPYC).", "relaxation of the lowest candidates by B3LYP-D4 in C-PCM water, in PySCF, 8 runs (2 to 15 atoms): 12 to 165 s each on 4 vCPUs (AMD EPYC, Intel Xeon).", "vibrations by B3LYP-D4 in C-PCM water, in PySCF, 4 runs (2 to 15 atoms): 7 to 311 s each on 4 vCPUs (AMD EPYC).", "search by a learned potential (OrbMol-v2) plus a model of solvation, 3 runs (2 to 9 atoms): 11 to 208 s each on 4 vCPUs (AMD EPYC).", "def2-TZVPD single points in PySCF, in four functionals in SMD water, and in ωB97M-V also in C-PCM and a vacuum, 5 runs (2 to 15 atoms): 11 to 399 s each on 4 vCPUs (AMD EPYC, Intel Xeon)."]}